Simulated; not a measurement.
{"formula": "Ca4PdAg3", "space_group": "P4/mmm", "property": "relaxed structure and formation energy", "method": {"name": "r²SCAN", "program": "dft", "known_error": "On alloys and other crystals with few anions or none in our tests, it missed measured formation enthalpies by 0.05 eV per atom and volumes by 1.5% on average. Its competing phases and elements may have used any of our builds. Put on one zero, their energies agreed within 0.13 meV per atom in nine of ten, but about one magnetic run in fifty ended in another state."}, "notes": ["A learned potential took the relaxation's first steps, and DFT finished it. No distortion of lower symmetry was looked for, except any that an order of spins or orbitals brings, so the crystal may be unstable against one.", "The hull is built from a list of measured and predicted phases of these elements, in the same method. Most of those were relaxed by a learned potential and then loosely by DFT, which in a few left the potential's cell as it was.", "In our tests the cohesive energies of 22 transition metals missed by 0.4 eV per atom on average, and a compound carries its elements' errors in proportion.", "The states at the Fermi level are averaged over about 0.1 eV.", "A label such as Ca1 counts that element's sites, in the structure's order.", "The formation energy is relative to fcc Ca, fcc Pd (ferromagnetic in r²SCAN, unlike the real metal; the moments lower that metal by about 10 meV per Pd atom) and fcc Ag."], "structure": {"cell": {"a": 3.639, "c": 14.572}, "sites": [["Ca", "2g", 0, 0, 0.1151], ["Ca", "2g", 0, 0, 0.3718], ["Pd", "1c", 0.5, 0.5, 0], ["Ag", "1d", 0.5, 0.5, 0.5], ["Ag", "2h", 0.5, 0.5, 0.243]], "relaxed_in": "r²SCAN", "before_relaxation": {"source": "a calculated one from the Alexandria database", "space_group": "P4/mmm", "cell": {"a": 3.675, "c": 14.63}, "sites": [["Ca", "2g", 0, 0, 0.1155], ["Ca", "2g", 0, 0, 0.3725], ["Pd", "1c", 0.5, 0.5, 0], ["Ag", "1d", 0.5, 0.5, 0.5], ["Ag", "2h", 0.5, 0.5, 0.2438]]}}, "values": {"formation_energy_eV_per_atom": -0.379, "energy_above_hull_meV_per_atom": 28, "cohesive_energy_eV_per_atom": 3.01, "band_gap_eV": 0.0, "states_at_fermi_level_per_eV_per_atom": 0.58, "unenhanced_sommerfeld_coefficient_mJ_per_K2_per_mol_of_atoms": 1.38, "density_g_per_cm3": 5.08, "volume_Å3_per_atom": 24.11, "magnetic_order": "none", "dimensions_of_bonding": 3, "is_polar": false, "nearest_neighbours_Å": {"Ca–Pd": 3.07, "Ca–Ag": 3.18}, "neighbours": {"Ca1": "4 Pd at 3.07 Å, 4 Ag at 3.18 Å and 6 Ca (1 at 3.36, 4 at 3.64 and 1 at 3.74 Å)", "Ca2": "8 Ag at 3.18 Å and 6 Ca (4 at 3.64 and 2 at 3.74 Å)", "Pd": "8 Ca at 3.07 Å and 2 Ag at 3.54 Å", "Ag1": "8 Ca at 3.18 Å and 6 Ag (4 at 3.64 and 2 at 3.75 Å)", "Ag2": "8 Ca at 3.18 Å, 1 Pd at 3.54 Å and 5 Ag (4 at 3.64 and 1 at 3.75 Å)"}, "shortest_distances_of_other_pairs_Å": {"Pd–Pd": 3.64}, "lowest_mixture_of_other_formulas": [{"formula": "CaAg", "space_group": "Cmcm", "share_of_atoms": 0.5, "formation_energy_eV_per_atom": -0.306, "structure_is_from": "the Materials Project"}, {"formula": "Ca2PdAg", "space_group": "P2_1/m", "share_of_atoms": 0.5, "formation_energy_eV_per_atom": -0.508, "structure_is_from": "Alexandria"}], "energy_above_that_mixture_meV_per_atom": 28}, "notes_on_the_results": {"notes": ["Another structure of this formula, one from Alexandria in space group Pmm2, lies 24 meV per atom below the crystal. That structure has a formation energy of −0.403 eV per atom and 26.0 Å³ per atom, and is listed with 8 atoms in its primitive cell. On its own mesh of k-points, that structure's gap is zero in r²SCAN.", "No lower state came from starting with parallel or opposed spins. The first, coarse run had moments, which died in the relaxation."]}, "run_times": {"relaxation_and_ground_state": ["The learned potential PET-MAD, first guess at the structure, which DFT may not use (8 atoms): 10 s on 4 vCPUs (Intel Xeon).", "r²SCAN single point, 12 runs: from 9 s (8 atoms, 196 k-points, light settings) to 57 s (16 atoms, 100 k-points, spin-polarised, light settings) on 4 vCPUs, summing to 4.4 min.", "r²SCAN single point (16 atoms, 128 k-points, spin-polarised, light settings): 10 s on 16 vCPUs (AMD EPYC).", "r²SCAN relaxation (8 atoms, 200 k-points, spin-polarised, 4 steps): 13 s on 16 vCPUs (AMD EPYC).", "r²SCAN single point with band energies (8 atoms, 256 k-points, bands at 130 k-points): 5 s on 16 vCPUs (AMD EPYC).", "Together these used 26 vCPU-minutes."]}}